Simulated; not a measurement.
{"formula": "Cu3CrF8", "space_group": "C2", "property": "magnetic ground state among collinear orders", "method": {"name": "r²SCAN+U (U = 3 eV on Cu and 1 eV on Cr)", "program": "dft", "known_error": "On oxides and halides with a U in our tests, it told rightly whether a magnet has a net moment or is an antiferromagnet in 158 of 184, missed measured ordered moments by 0.3 μB on average, and gave an order to 10 of 11 that really have none. Its competing phases and elements may have used any of our builds. Put on one zero, their energies agreed within 0.13 meV per atom in nine of ten, but about one magnetic run in fifty ended in another state."}, "notes": ["The moments are spins alone, and a site's is that within a sphere whose radius is about 0.4 of its atom's shortest bond.", "A label such as Cu1 counts that element's sites, in the structure's order.", "With a U, an order of the d orbitals can distort a crystal far more than it really does."], "caution": "Some of these results are doubtful; see the notes after them.", "structure": {"cell": {"a": 5.307, "b": 9.713, "c": 6.045, "beta": 92.67}, "sites": [["Cu", "2a", 0, 0, 0], ["Cu", "4c", 0.2427, 0.2512, 0.7555], ["Cr", "2b", 0, 0.9897, 0.5], ["F", "2a", 0, 0.1966, 0], ["F", "2a", 0, 0.8003, 0], ["F", "2b", 0, 0.1902, 0.5], ["F", "2b", 0, 0.7928, 0.5], ["F", "4c", 0.2256, 0.004, 0.756], ["F", "4c", 0.2402, 0.4776, 0.7031]], "relaxed_in": "r²SCAN+U (U = 3 eV on Cu and 1 eV on Cr)", "starting_structure": "a calculated one from the Alexandria database"}, "values": {"magnetic_order": "antiferromagnetic", "kind_of_order_is_decided_in_this_method": false, "net_moment_μB_per_formula_unit": 0.0, "site_moments_μB": {"Cu1": [0.78, -0.78], "Cu2": [0.42, -0.42], "Cr": [2.38, -2.38], "F2": [0.1, -0.1], "F3": [0.04, -0.04], "F5": [0.03, -0.03]}, "list_of_orders": [{"order": "Cr opposed to Cu (spins opposed in all of the Cr–Cu pairs at 3.02 Å, none of the Cu–Cu pairs at 3.13 Å, none at 3.99 Å and none at 4.08 Å)", "energy_meV_per_magnetic_atom": -11.9}, {"order": "the ground state's order (spins opposed in all of the Cr–Cu pairs at 3.02 Å, half of the Cu–Cu pairs at 3.13 Å, none at 3.99 Å and none at 4.08 Å)", "energy_meV_per_magnetic_atom": -8.9}, {"order": "spins opposed in all of the Cr–Cu pairs at 3.02 Å, all of the Cu–Cu pairs at 3.13 Å, none at 3.99 Å and none at 4.08 Å", "energy_meV_per_magnetic_atom": -5.6}, {"order": "parallel spins", "energy_meV_per_magnetic_atom": 0}, {"order": "spins opposed in all of the Cr–Cu pairs at 3.02 Å, half of the Cu–Cu pairs at 3.13 Å, all at 3.99 Å and all at 4.08 Å", "energy_meV_per_magnetic_atom": 28}]}, "ground_state": {"method": "r²SCAN+U", "program": "dft", "energy_above_hull_meV_per_atom": 103}, "notes_on_the_results": {"notes": ["By their coarse meshes of k-points, the list's energies can be several meV off.", "The crystal's relaxation began in space group C222 with 12 atoms in the primitive cell, and didn't keep that symmetry.", "The lowest calculated mixture of competing phases rests on the fitted energy of Cu, with which that metal's compounds are usually off by 0.1 eV for each of its atoms, and seldom by over 0.3. Alloys and other metal-rich compounds of Cu are left out in r²SCAN+U, and one of them might lower the mixture.", "The magnetic order is undecided, since the lowest states are too close to rank with confidence. One of them has a net moment of 1.0 μB per formula unit, and the values are for another. Spins are opposed in all of the Cr–Cu1 pairs at 3.02 Å and in none of the Cu1–Cu2 pairs at 3.11 Å. The spins form alternating (1 0 −1) layers, 2.0 Å apart. The pairs that F bridges at over 140° are Cu–F–Cu at 3.93 to 4.22 Å (146 to 158°), all parallel.", "This is the lowest state found from 16 collinear starts. The list's distances and energies, per Cu or Cr atom, are from rougher runs with fewer k-points, on the structure to which parallel spins first relaxed. With the two compared states relaxed and with the full k-points, this state lies 6.9 meV per Cu or Cr atom below parallel spins. The order that is lowest in the list ends 1.6 meV per Cu or Cr atom above this one. It seems to lack the change of structure that this one has. So that difference may be no coupling of the spins, and the pattern of the opposed spins is in doubt. The list leaves out further states, from −0.3 up.", "Parallel spins gain 6.9 meV per Cu or Cr atom by a distortion that changes the crystal's symmetry, to which an opposed order led, and the comparison allows for that.", "The electrons with a U may settle in several states, and this is the lowest that a search found in this cell. The orbitals with a U have less symmetry than the starting structure, and the atoms were free to follow.", "The crystal comes out as a metal with its U, which suits insulators: a U favours moments, and an order of charges or orbitals that would open a gap can be missed."]}}